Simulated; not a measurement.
{"formula": "Pb2MnSbO8", "space_group": "C2/m", "property": "Mössbauer parameters", "of": {"nucleus": "121Sb"}, "method": {"name": "r²SCAN", "program": "dft", "known_error": "In our tests its isomer shifts missed 16 measured ones by 0.5 mm/s on average, and its quadrupole couplings missed 83 measured ones of various elements, three of them Sb's, by 10% in the median."}, "notes": ["The parameters are for atoms at rest. Velocities are for the γ ray of 37.13 keV. The coupling is eQVzz, for the ground level's tabulated quadrupole moment Q of −543 mb (Stone, IAEA, INDC(NDS)-0833, 2021).", "The hyperfine field rests on the calculated magnetic order, leaves out its orbital and dipolar parts, and isn't given as a value. At Sb in Pd₂MnSb it was 15% too large (Phys. Rev. C 13, OSTI 7362589).", "The isomer shift is against InSb, from the density at the nucleus by a straight line that is fitted to the measured shifts of 16 sites. In our tests that line put InSb itself at +0.47 mm/s, and not at zero. How well it ranks similar crystals hasn't been tested.", "Spin–orbit coupling is left out, which can move the gradients at and beside Pb and Sb. In our tests it moved some heavy elements' by next to nothing, and Bi's in Bi₂Se₃ by over half.", "The gradients are those of the magnetic state, whose order, uneven filling of the orbitals or slight distortion can give a site a gradient or an asymmetry that the structure's symmetry forbids.", "Where the asymmetry is near 1, the signs and Vzz's axis say little.", "The remaining notes are on the crystal's structure and ground state.", "Without a U, r²SCAN can turn an insulating oxide or halide with moments into a metal.", "r²SCAN can give a metal moments that are too large, or that the real one lacks, and can choose the wrong order."], "caution": "The crystal's structure or ground state is in some doubt; see the notes after the results.", "structure": {"cell": {"a": 6.841, "b": 6.711, "c": 6.539, "beta": 92.5}, "sites": [["Pb", "4i", 0.4937, 0, 0.245], ["Mn", "2a", 0, 0, 0], ["Sb", "2c", 0, 0, 0.5], ["O", "4g", 0, 0.287, 0], ["O", "4h", 0, 0.2947, 0.5], ["O", "4i", 0.1727, 0, 0.2523], ["O", "4i", 0.1909, 0, 0.7342]], "relaxed_in": "r²SCAN", "starting_structure": "a calculated one from the Alexandria database"}, "values": {"sites": {"Sb": {"isomer_shift_mm_per_s": 7.79, "quadrupole_coupling_mm_per_s": 4.38, "Vzz_1e21_V_per_m2": -9.99, "asymmetry": 0.92, "Vzz_axis": "towards a neighbouring O", "contact_hyperfine_field_T": null}}}, "ground_state": {"method": "r²SCAN", "program": "dft", "energy_above_hull_meV_per_atom": 112, "magnetic_order": "antiferromagnetic", "kind_of_order_is_decided_in_this_method": false}, "notes_on_the_results": {"notes": ["At Sb the calculation gives a contact hyperfine field of size 8.8 T.", "By Löwdin's projections, Sb's valence shell holds 1.00 s and 1.75 p electrons, of which the p orbital along the axis of Vzz holds 0.58 electrons, and the two across it 0.58 each on average. These counts move charge from anions to cations, so they compare only between sites with like neighbours, and to about 0.03 electron. In our tests an imbalance of under 0.2 electron followed the gradient poorly. In a few test crystals an s electron was worth about −19 mm/s of shift, and a p electron +1.", "The remaining notes are on the crystal's structure and ground state.", "The magnetic order is undecided, since the lowest states are too close to rank with confidence.", "The ground state's Fermi level lies about 0.7 eV above a gap of about 0.6 eV, with 2 electrons between them for every 24 atoms."]}, "run_times": {"this_property": ["r²SCAN single point with electric field gradients, 2 runs (24 atoms, spin-polarised): 64 s (300 k-points) and 94 s (640 k-points) on 16 vCPUs (Intel Xeon).", "r²SCAN single point (24 atoms, 320 k-points, spin-polarised): 90 s on 16 vCPUs (Intel Xeon).", "Together these used 66 vCPU-minutes."]}}